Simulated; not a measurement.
{"material": "Ag(111) on MgF₂(110) (rutile structure)", "family": "metal films on oxides and halides", "design": {"metal": "Ag(111)", "substrate": "MgF2(110)"}, "interface": "Ag(111) on MgF₂(110) (rutile structure)", "metal_structure": "fcc", "model": "A clean film on a clean face, at 0 K. It is strained to a common cell with at least six of its atoms to a layer, and never to a smaller one or a multiple of that, even where the two lattices match, so it usually meets the face at many different sites. The work of adhesion is the work to part them, or twice the metal's surface energy if that is less. The contact angle follows from it by the Young–Dupré equation.", "method": "r²SCAN+rVV10 with PAW at 450 eV, in the DFT code. The learned potential PET-MAD searched for the face's reconstruction and the film's placing, and DFT relaxed the lowest that it found, with the ceramic's lower half held and the film's outer layers rigid. There is no dipole correction. Each material's crystal and surface energy, and an insulator's band edges, were calculated once beforehand, and aren't among this design's timed runs.", "check_against_measurements": {"summary": "The work of adhesion was compared with published wetting, mostly read at second hand (Harding 1970, Ogino 1973, Li 1992, Gladkikh 2015, and others). Nearly all is of liquid drops, whose works were divided by 0.78, the median ratio of the liquids' measured tensions to the calculated surface energies. On 46 pairs, changes were 0.73 J/m² off, against 0.84 for predicting none, but changes of substrate alone were no better than predicting none, and Fe, Co and Ni on silica came out about 1 J/m² too low. So the least change is supported only for a change of metal. A single contact angle, fitted to all pairs, does better, at 0.60. Pairs that reacted in the laboratory were left out, though some are allowed here, such as Ti on MgO. The angle was not scored, and the height and the barrier are unchecked. Three pairs that were found later, on Y₂O₃ and BaTiO₃, were missed by 0.4 to 0.6 J/m², and leave those figures nearly as they are. Only 16 of the listed crystals were compared, so the rest are unchecked, as are films of Sb, Bi and compounds.", "properties": {"work of adhesion": {"bar": "missed, with an error in a change of 0.73 J/m² where at most 0.45 was allowed, and 73% of signs right where 80% were needed", "least_change_taken_as_resolved": "0.8 J/m²"}}, "failed": {"a work of adhesion's change between two substrates": "an error in a change of 0.68 J/m², against a bar of 0.45 and 0.60 for predicting no change"}}, "known_limit": "The work to part is the strained film's, while the metal's surface energy is the unstrained one. The contact angle, the cap on the work of adhesion and any interface energy therefore mix the two, and may be biased where the strain changes the film's area by over 5%, as it does in this cell. The size of that bias wasn't calculated.", "work_of_adhesion_J_per_m2": 0.49, "work_to_part_J_per_m2": 0.49, "work_to_part_before_sides_relax_J_per_m2": 0.55, "work_to_part_by_PET_MAD_J_per_m2": 0.25, "given_back_as_sides_relax_J_per_m2": {"film": 0.01, "ceramic": 0.05}, "contact_angle_degrees": 127, "metal_surface_energy_J_per_m2": 1.24, "ceramic_surface_energy_mean_of_both_faces_J_per_m2": 0.91, "first_layer_above_highest_ceramic_atom_angstrom": 2.32, "first_layer_to_nearest_ceramic_atom": {"Ag–F": {"least_angstrom": 2.52, "mean_angstrom": 3.06, "film_atoms": 12, "film_atoms_near_the_least": 4, "near_means_within_angstrom": 0.35}, "Ag–Mg": {"least_angstrom": 3.57, "mean_angstrom": 3.74, "film_atoms": 12, "film_atoms_near_the_least": 12, "near_means_within_angstrom": 0.35}}, "in_the_top_angstrom_of_a_cell_of_the_bare_face": "1 F", "area_angstrom2": 79.1, "film_principal_strains": [-0.0271, -0.0576], "angle_as_laid_between_film_shortest_in_plane_bond_and_face_shortest_repeat_degrees": 23.2, "k_mesh": [4, 3, 1], "electron_barrier_with_HSE06_edges_eV": 2.84, "ceramic_HSE06_gap_on_its_mesh_eV": 9.54, "barrier_range_over_the_middle_atoms_eV": 1.16, "barrier_definition": "The bulk's HSE06 conduction edge, lined up on the electrostatic potential at the slab's middle atoms, less the slab's r²SCAN+rVV10 Fermi level. The range is the span of those atoms' line-ups. That span is between single sites of a thin, relaxed slab, and isn't the mean's error. In 173 test designs the innermost atoms alone moved the mean by at most about 0.25 eV.", "bulk_HSE06_and_r2SCAN_edges_seconds_on_16_CPUs": 7, "structure_relaxed_by_PET_MAD": {"cell_angstrom": [[-6.511, 3.038, 0.0], [-6.511, -9.115, 0.0], [0.0, 0.0, 29.665]], "elements": ["F", "F", "F", "F", "Mg", "Mg", "Mg", "Mg", "Mg", "Mg", "Mg", "Mg", "F", "F", "F", "F", "F", "F", "F", "F", "F", "F", "F", "F", "F", "F", "F", "F", "Mg", "Mg", "Mg", "Mg", "Mg", "Mg", "Mg", "Mg", "F", "F", "F", "F", "F", "F", "F", "F", "F", "F", "F", "F", "F", "F", "F", "F", "Mg", "Mg", "Mg", "Mg", "Mg", "Mg", "Mg", "Mg", "F", "F", "F", "F", "F", "F", "F", "F", "F", "F", "F", "F", "Ag", "Ag", "Ag", "Ag", "Ag", "Ag", "Ag", "Ag", "Ag", "Ag", "Ag", "Ag", "Ag", "Ag", "Ag", "Ag", "Ag", "Ag", "Ag", "Ag", "Ag", "Ag", "Ag", "Ag", "Ag", "Ag", "Ag", "Ag", "Ag", "Ag", "Ag", "Ag", "Ag", "Ag", "Ag", "Ag", "Ag", "Ag", "Ag", "Ag", "Ag", "Ag", "Ag", "Ag", "Ag", "Ag", "Ag", "Ag"], "positions_angstrom": [[-9.766, -6.081, 5.5], [-9.766, -3.042, 5.5], [-3.255, -0.004, 5.5], [-3.255, -3.042, 5.5], [-9.764, -4.561, 6.635], [-9.764, -1.523, 6.635], [-3.253, 1.515, 6.635], [-3.253, -1.523, 6.635], [-6.509, -6.079, 6.85], [-6.509, -3.041, 6.85], [-6.509, 3.035, 6.85], [-6.509, -0.003, 6.85], [-11.793, -4.56, 6.673], [-5.281, -4.56, 6.673], [-5.281, 1.516, 6.673], [-5.281, -1.522, 6.673], [-7.736, -4.56, 6.669], [-7.736, -1.522, 6.669], [-7.736, -7.598, 6.669], [-1.224, -1.522, 6.669], [-9.764, -6.079, 8.052], [-9.764, -3.04, 8.052], [-3.253, -0.002, 8.052], [-3.253, -3.04, 8.052], [-6.511, -6.077, 8.766], [-6.511, -3.039, 8.766], [-6.511, 3.038, 8.766], [-6.511, -0.0, 8.766], [-6.511, -4.557, 10.04], [-6.511, -1.519, 10.04], [-6.511, -7.596, 10.04], [-6.511, 1.519, 10.04], [-9.767, -6.076, 10.04], [-9.767, -3.038, 10.04], [-3.256, -0.0, 10.04], [-3.256, -3.038, 10.04], [-8.483, -4.557, 10.04], [-8.483, -1.519, 10.04], [-8.483, -7.596, 10.04], [-1.971, -1.519, 10.04], [-11.052, -4.557, 10.04], [-4.54, -4.557, 10.04], [-4.54, 1.519, 10.04], [-4.54, -1.519, 10.04], [-6.512, -6.076, 11.347], [-6.513, -3.038, 11.354], [-6.513, 3.037, 11.35], [-6.513, -0.001, 11.349], [-9.767, -6.075, 12.033], [-9.765, -3.036, 12.034], [-3.256, 0.0, 12.033], [-3.254, -3.039, 12.035], [-9.766, -4.558, 13.359], [-9.766, -1.518, 13.367], [-3.256, 1.521, 13.359], [-3.255, -1.517, 13.361], [-6.508, -6.075, 13.282], [-6.509, -3.036, 13.295], [-6.512, 3.04, 13.29], [-6.51, 0.002, 13.285], [-11.774, -4.558, 13.421], [-5.262, -4.557, 13.422], [-5.264, 1.522, 13.424], [-5.262, -1.517, 13.423], [-7.757, -4.558, 13.424], [-7.757, -1.517, 13.43], [-7.758, -7.592, 13.418], [-1.248, -1.518, 13.423], [-9.768, -6.079, 14.566], [-9.765, -3.044, 14.566], [-3.255, 0.006, 14.563], [-3.261, -3.034, 14.569], [-11.588, -6.197, 16.832], [-15.364, -3.404, 16.911], [-12.666, -3.666, 16.778], [-13.2, -8.475, 16.771], [-17.009, -5.697, 16.93], [-14.271, -5.944, 16.82], [-14.812, -10.757, 16.89], [-18.647, -7.968, 16.794], [-15.91, -8.231, 16.948], [-16.46, -13.022, 16.955], [-20.241, -10.249, 16.777], [-17.561, -10.497, 16.922], [-12.86, -5.23, 19.335], [-10.15, -5.489, 19.351], [-13.943, -2.697, 19.334], [-14.483, -7.508, 19.344], [-11.774, -7.764, 19.344], [-15.568, -4.98, 19.347], [-16.112, -9.796, 19.368], [-13.398, -10.038, 19.342], [-17.203, -7.262, 19.356], [-17.748, -12.071, 19.368], [-15.024, -12.324, 19.353], [-18.83, -9.533, 19.348], [-14.149, -4.268, 21.812], [-11.436, -4.521, 21.812], [-8.722, -4.774, 21.812], [-15.776, -6.546, 21.812], [-13.063, -6.799, 21.812], [-10.35, -7.052, 21.812], [-17.404, -8.825, 21.812], [-14.691, -9.078, 21.812], [-11.978, -9.331, 21.812], [-19.032, -11.104, 21.812], [-16.319, -11.357, 21.812], [-13.606, -11.61, 21.812], [-11.616, -6.124, 24.165], [-15.415, -3.339, 24.165], [-12.702, -3.592, 24.165], [-13.244, -8.403, 24.165], [-17.043, -5.618, 24.165], [-14.33, -5.871, 24.165], [-14.872, -10.681, 24.165], [-18.67, -7.896, 24.165], [-15.957, -8.15, 24.165], [-16.5, -12.96, 24.165], [-20.298, -10.175, 24.165], [-17.585, -10.428, 24.165]]}, "structure_relaxed_by_DFT": {"cell_angstrom": [[-6.511, 3.038, 0.0], [-6.511, -9.115, 0.0], [0.0, 0.0, 29.665]], "elements": ["F", "F", "F", "F", "Mg", "Mg", "Mg", "Mg", "Mg", "Mg", "Mg", "Mg", "F", "F", "F", "F", "F", "F", "F", "F", "F", "F", "F", "F", "F", "F", "F", "F", "Mg", "Mg", "Mg", "Mg", "Mg", "Mg", "Mg", "Mg", "F", "F", "F", "F", "F", "F", "F", "F", "F", "F", "F", "F", "F", "F", "F", "F", "Mg", "Mg", "Mg", "Mg", "Mg", "Mg", "Mg", "Mg", "F", "F", "F", "F", "F", "F", "F", "F", "F", "F", "F", "F", "Ag", "Ag", "Ag", "Ag", "Ag", "Ag", "Ag", "Ag", "Ag", "Ag", "Ag", "Ag", "Ag", "Ag", "Ag", "Ag", "Ag", "Ag", "Ag", "Ag", "Ag", "Ag", "Ag", "Ag", "Ag", "Ag", "Ag", "Ag", "Ag", "Ag", "Ag", "Ag", "Ag", "Ag", "Ag", "Ag", "Ag", "Ag", "Ag", "Ag", "Ag", "Ag", "Ag", "Ag", "Ag", "Ag", "Ag", "Ag"], "positions_angstrom": [[-9.766, -6.081, 5.5], [-9.766, -3.042, 5.5], [-3.255, -0.004, 5.5], [-3.255, -3.042, 5.5], [-9.764, -4.561, 6.635], [-9.764, -1.523, 6.635], [-3.253, 1.515, 6.635], [-3.253, -1.523, 6.635], [-6.509, -6.079, 6.85], [-6.509, -3.041, 6.85], [-6.509, 3.035, 6.85], [-6.509, -0.003, 6.85], [-11.793, -4.56, 6.673], [-5.281, -4.56, 6.673], [-5.281, 1.516, 6.673], [-5.281, -1.522, 6.673], [-7.736, -4.56, 6.669], [-7.736, -1.522, 6.669], [-7.736, -7.598, 6.669], [-1.224, -1.522, 6.669], [-9.764, -6.079, 8.052], [-9.764, -3.04, 8.052], [-3.253, -0.002, 8.052], [-3.253, -3.04, 8.052], [-6.511, -6.077, 8.766], [-6.511, -3.039, 8.766], [-6.511, 3.038, 8.766], [-6.511, -0.0, 8.766], [-6.511, -4.557, 10.04], [-6.511, -1.519, 10.04], [-6.511, -7.596, 10.04], [-6.511, 1.519, 10.04], [-9.767, -6.076, 10.04], [-9.767, -3.038, 10.04], [-3.256, 0.0, 10.04], [-3.256, -3.038, 10.04], [-8.483, -4.557, 10.04], [-8.483, -1.519, 10.04], [-8.483, -7.596, 10.04], [-1.971, -1.519, 10.04], [-11.052, -4.557, 10.04], [-4.54, -4.557, 10.04], [-4.54, 1.519, 10.04], [-4.54, -1.519, 10.04], [-6.511, -6.076, 11.332], [-6.511, -3.038, 11.333], [-6.512, 3.038, 11.332], [-6.512, -0.0, 11.332], [-9.766, -6.076, 12.008], [-9.766, -3.038, 12.01], [-3.256, -0.001, 12.008], [-3.256, -3.039, 12.01], [-9.766, -4.558, 13.35], [-9.767, -1.519, 13.356], [-3.256, 1.519, 13.346], [-3.256, -1.519, 13.351], [-6.509, -6.076, 13.291], [-6.512, -3.039, 13.294], [-6.511, 3.038, 13.291], [-6.513, 0.0, 13.291], [-11.772, -4.559, 13.363], [-5.26, -4.556, 13.367], [-5.261, 1.519, 13.364], [-5.263, -1.519, 13.37], [-7.76, -4.559, 13.368], [-7.762, -1.52, 13.368], [-7.761, -7.594, 13.364], [-1.25, -1.518, 13.367], [-9.77, -6.08, 14.54], [-9.767, -3.043, 14.54], [-3.254, 0.004, 14.536], [-3.254, -3.034, 14.543], [-11.574, -6.188, 16.835], [-15.344, -3.397, 16.901], [-12.65, -3.657, 16.804], [-13.18, -8.466, 16.799], [-16.99, -5.686, 16.92], [-14.253, -5.936, 16.835], [-14.793, -10.745, 16.885], [-18.625, -7.96, 16.823], [-15.891, -8.22, 16.935], [-16.443, -13.014, 16.941], [-20.226, -10.238, 16.805], [-17.543, -10.49, 16.903], [-12.852, -5.218, 19.301], [-10.145, -5.484, 19.298], [-13.938, -2.687, 19.298], [-14.478, -7.499, 19.303], [-11.769, -7.754, 19.301], [-15.562, -4.974, 19.299], [-16.108, -9.79, 19.311], [-13.394, -10.026, 19.308], [-17.199, -7.256, 19.306], [-17.744, -12.063, 19.315], [-15.018, -12.316, 19.307], [-18.824, -9.523, 19.31], [-14.162, -4.274, 21.725], [-11.449, -4.527, 21.725], [-8.736, -4.78, 21.725], [-15.79, -6.552, 21.725], [-13.077, -6.806, 21.725], [-10.364, -7.059, 21.725], [-17.418, -8.831, 21.725], [-14.705, -9.084, 21.725], [-11.992, -9.338, 21.725], [-19.046, -11.11, 21.725], [-16.333, -11.363, 21.725], [-13.62, -11.616, 21.725], [-11.63, -6.13, 24.078], [-15.428, -3.345, 24.078], [-12.715, -3.599, 24.078], [-13.258, -8.409, 24.078], [-17.056, -5.624, 24.078], [-14.343, -5.877, 24.078], [-14.886, -10.688, 24.078], [-18.684, -7.903, 24.078], [-15.971, -8.156, 24.078], [-16.514, -12.966, 24.078], [-20.312, -10.181, 24.078], [-17.599, -10.435, 24.078]]}, "run_times": ["search of a film's placings with PET-MAD (120 atoms): 53 s on 16 vCPUs (AMD EPYC).", "r²SCAN+rVV10 relaxation of a slab, 5 runs (48 to 120 atoms): 50 to 468 s each on 16 vCPUs (AMD EPYC).", "r²SCAN+rVV10 levels of a slab (120 atoms): 96 s on 16 vCPUs (AMD EPYC)."]}